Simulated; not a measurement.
{"formula": "C4N4S4Cl2", "space_group": "Pbca", "property": "effective masses", "method": {"name": "r²SCAN+rVV10 without spin–orbit coupling or phonons, as the bare bands' conductivity masses, averaged over each edge's carriers at 300 K", "program": "The DFT code and BoltzTraP2 26.3.1", "known_error": "We have no test on crystals of molecules, whose masses depend strongly on the functional, and whose real carriers often hop as small polarons."}, "notes": ["A carrier's mass is the harmonic mean over directions.", "The distance to the next band is the least at one k-point, among the states within 0.1 eV of the edge.", "Coordinates of k are in the reciprocal axes of the conventional cell."], "caution": "The crystal's structure or ground state is in some doubt; see the notes after the results.", "structure": {"cell": {"a": 5.105, "b": 13.206, "c": 14.002}, "sites": [["C", "8c", 0.0642, 0.0294, 0.1399], ["C", "8c", 0.2201, 0.55, 0.0762], ["N", "8c", 0.0552, 0.601, 0.3155], ["N", "8c", 0.0969, 0.0193, 0.5278], ["S", "8c", 0.053, 0.2153, 0.1652], ["S", "8c", 0.146, 0.6794, 0.0695], ["Cl", "8c", 0.0391, 0.093, 0.8447]], "relaxed_in": "r²SCAN+rVV10", "starting_structure": "a measured one from the Crystallography Open Database"}, "values": {"electron_mass_mₑ": 1.9, "electron_masses_by_direction_mₑ": {"along c": 1.2, "along b": 1.7, "along a": 7.6}, "electron_density_of_states_mass_mₑ": 3.3, "effective_density_of_conduction_states_at_300_K_per_cm3": 1.5e+20, "conduction_bottom_at": "near k = (0.19, 0, 0)", "distance_to_the_next_conduction_band_eV": 0.03, "hole_mass_mₑ": 1.9, "hole_masses_by_direction_mₑ": {"along b": 1.2, "along c": 1.7, "along a": 6.2}, "hole_density_of_states_mass_mₑ": 3.3, "effective_density_of_valence_states_at_300_K_per_cm3": 1.5e+20, "valence_top_at": "near k = (0.19, 0, 0)", "distance_to_the_next_valence_band_eV": 0.03}, "ground_state": {"method": "r²SCAN+rVV10", "program": "dft", "energy_above_hull_meV_per_atom": 308, "magnetic_order": "none"}, "notes_on_the_results": {"notes": ["The remaining notes are on the crystal's structure and ground state.", "In our tests on crystals of molecules, so narrow a gap in r²SCAN+rVV10 was typically 25 to 40% narrower than HSE06's, which may itself be too narrow."]}, "run_times": {"this_property": ["r²SCAN+rVV10 single point with band energies, 7 runs (56 atoms, 12 k-points): from 5 s (bands at 2 k-points) to 3.6 min (bands at 320 k-points) on 16 vCPUs, summing to 12 min.", "BoltzTraP2, band interpolation and Boltzmann transport (56 atoms, 8 bands, 617 irreducible k-points): 9 s on 4 vCPUs (Intel Xeon).", "Together these used 3.3 vCPU-hours."]}}